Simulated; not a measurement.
{"series": "The residual resistivity of silicides with F on sites of the other element, about 6 for each 100 of all the crystal's sites", "what_changes": "the host", "about": "These values are gathered from the members' own records, and the series may have further members that aren't given here. A pair of members is compared in the methods that have both. The methods disagree on it if two put it in opposite orders, each by more than any stated margin, and it's otherwise too close to tell if one is within that margin. Signs are counted likewise. A percentage is null where the mean size is within the margin. Agreement between methods doesn't show that they're right.", "quantities": [{"quantity": "the residual resistivity, in µΩ·cm", "methods_and_checks": ["The Kubo–Greenwood formula on plane-wave DFT in VASP, with our own extrapolation from an added scattering rate η to none, in three random supercells of about 200 sites, with their atoms at rest after relaxations by a learned potential and then PBEsol. The cells' scatter leaves a value unsure by several per cent or more, in all the methods alike, so close members' order is unsure. We didn't calculate whether a crystal would hold so much disorder. We compared about 680 of our results with about 3 defects for each 100 sites, in PBEsol, with the dilute limit by another method and program, which they needn't match exactly. In hosts with ample carriers, about 530 defects with no spin gave a median of 0.99 times that limit, with four fifths between 0.78 and 1.22 times, and all between 0.3 and 2.5. Another 70 weak scatterers, whose limit is under 5 µΩ·cm, gave 0.8 to 2.3 times, and 34 that were run with spin 0.2 to 1.9. In semimetals and other hosts with few carriers, 46 gave 0.1 to 3.3 times. That leaves out the cases that we call unresolved and ten whose guests lay in another place, and no larger amount was compared. The functionals share these errors, so their spread is no bound on them. This method narrowly passed its lab check on crystals. r²SCAN (or PBEsol, for three with moments) was off by a factor of 1.32 on average, where our limit for passing is 1.35, against the measured residual resistivities of 21 crystals with 2 to 26% of vacancies or solutes. It gave 0.6 to 1.3 times the measured value, but 3.5 times for one nitride whose perfect crystal is unstable. It put in the right order all ten pairs that differ only in amount, and whose measured values differ by over 20%. None had interstitials or exchanged atoms, and none was of NiAl, TiN, Ru, Mo, Rh or Ir."], "members": [{"member": "CoSi2 (fluorite), with 5.8 for each 100 of all its sites, which is 17% of its Co sites", "note": "In the relaxation up to 12 of a cell's atoms on sites moved by over 0.6 Å, so many of its defects may have changed their form, and the name says only how they began. A relaxation stopped early, with forces of up to 0.37 eV/Å and pressures of up to 0.2 GPa.", "r²SCAN": 192.0, "PBEsol": 177.0, "LDA": 175.0}, {"member": "Mo3Si (A15), with 6.2 for each 100 of all its sites, which is 8% of its Mo sites", "note": "In the relaxation up to 11 of a cell's atoms on sites moved by over 0.6 Å, so many of its defects may have changed their form, and the name says only how they began.", "r²SCAN": 107.0, "PBEsol": 105.0, "LDA": 104.0}, {"member": "Ni2Si (δ phase), with 6.2 for each 100 of all its sites, which is 9% of its Ni sites", "note": "In the relaxation up to 15 of a cell's atoms on sites moved by over 0.6 Å, so many of its defects may have changed their form, and the name says only how they began.", "r²SCAN": 121.0, "PBEsol": 117.0, "LDA": 115.0}, {"member": "RuSi (CsCl type), with 6.1 for each 100 of all its sites, which is 12% of its Ru sites", "note": "In the relaxation up to 13 of a cell's atoms on sites moved by over 0.6 Å, so many of its defects may have changed their form, and the name says only how they began.", "r²SCAN": 82.5, "PBEsol": 85.4, "LDA": 84.5}], "agreement": {"margin": 2.0, "all methods": {"on_each_member's_sign": {"agree": 4, "disagree": 0}, "on_each_pair's_order": {"agree": 6, "disagree": 0}}, "PBEsol against r²SCAN": {"on_each_member's_sign": {"agree": 4, "disagree": 0}, "on_each_pair's_order": {"agree": 6, "disagree": 0}, "mean_difference": -4.52, "mean_absolute_difference_as_percent_of_the_mean_size": 4.8, "mean_absolute_difference_in_changes_between_members_as_percent_of_their_mean_size": 16.3}, "LDA against r²SCAN": {"on_each_member's_sign": {"agree": 4, "disagree": 0}, "on_each_pair's_order": {"agree": 6, "disagree": 0}, "mean_difference": -6.0, "mean_absolute_difference_as_percent_of_the_mean_size": 5.6, "mean_absolute_difference_in_changes_between_members_as_percent_of_their_mean_size": 17.5}}}]}